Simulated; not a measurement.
{"formula": "Ho5Bi3", "space_group": "Pnma", "property": "Bader charges", "method": {"name": "r²SCAN+rVV10, with Bader's analysis of the density", "program": "our DFT code", "known_error": "In our tests on ten compounds of lanthanides with 4f in the core, our DFT code's charge on the lanthanide was 0.03 to 0.08 e higher than VASP's, and no other element's differed by more."}, "notes": ["Sites are numbered by element in the order of the structure's list, and are given only where an element's atoms differ by 0.05 e or more.", "A Bader charge is not an oxidation state: in a salt it's usually smaller, and in an alloy it also counts how the atoms share the space.", "Our own script averages the atoms' charges, and gives any maximum of the density on a bond between two like atoms of a non-metal or metalloid to those atoms.", "Electrons between the atoms, as in an electride, count as an atom's unless the density has a maximum there.", "The values leave out spin–orbit coupling.", "The remaining notes are on the crystal's structure and ground state.", "Ho is calculated as trivalent, with its 4f electrons held in the core, so their moment and levels are left out. Its PAW file is pslibrary's, regenerated with an added f projector that was set by agreement with VASP.", "The ground state's values with spin–orbit coupling are our DFT code's without it, plus the changes that VASP finds in r²SCAN, since our DFT code can't add it with our PAW files that hold 4f electrons in the core."], "structure": {"cell": {"a": 8.13, "b": 9.365, "c": 11.88}, "sites": [["Ho", "4c", 0.0243, 0.25, 0.0116], ["Ho", "4c", 0.1853, 0.25, 0.2813], ["Ho", "4c", 0.3543, 0.25, 0.7851], ["Ho", "8d", 0.1938, 0.0637, 0.5593], ["Bi", "4c", 0.4078, 0.25, 0.0422], ["Bi", "8d", 0.0661, 0.0043, 0.8259]], "relaxed_in": "r²SCAN+rVV10", "starting_structure": "a calculated one from the Materials Project"}, "values": {"mean_charges_e": {"Ho": 1.1, "Bi": -1.84}, "charges_of_unlike_sites_e": {"Ho1": 0.91, "Ho2": 1.3, "Ho3": 1.22, "Ho4": 1.04, "Bi1": -1.94, "Bi2": -1.78}, "mean_basin_volumes_Å3": {"Ho": 21.0, "Bi": 40.3}}, "ground_state": {"method": "r²SCAN+rVV10", "program": "our DFT code", "energy_above_hull_meV_per_atom": 0, "magnetic_order_without_4f_moments": "none"}, "run_times": {"this_property": ["Our DFT code, r²SCAN+rVV10 single point with Bader charges (32 atoms, 96 k-points): 98 s on 16 vCPUs (AMD EPYC)."]}}